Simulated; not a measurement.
{"material": "amorphous SiO₂/largely crystalline HfO₂ with an oxide layer of 75% Rb and 25% Ge", "family": "dipole layers between amorphous silica and largely crystalline hafnia", "design": {"dopant": "Rb", "codopant": "Ge", "share": 25}, "added_cations_1e14_per_cm2": {"Ge": 1.81, "Rb": 5.44}, "method": "Learned potentials made this structure. NEP89 quenched the two films, and PET-MAD relaxed them, and then, with every mass set to 25 u, melted the middle of the stack at 5000 K, held it at 3200 K for 4.5 ps, cooled it to 1400 K in 9 ps and then to 100 K, and relaxed it. r²SCAN at 500 eV (PAW, Γ point, dipole correction) then relaxed it for up to 12 steps, towards 0.12 eV/Å. Atoms tagged 0 stayed where the potentials put them, and those tagged 2 moved as one body. The undoped stacks' and crystalline oxides' values were calculated beforehand in the DFT code, with the same PAW files. A threshold shift is the vacuum step of a blank, which is the same stack with a layer of HfO₂, less this stack's.", "check_against_measurements": "This method missed its check: for six elements, differences between mean shifts were 0.32 V off, where 0.25 was allowed and predicting no change gives 0.44. That supports a large change's direction, and not its size. The other quantities are unchecked. No measured shift was compared for Ge. No measured shift was compared for Rb.", "limits": "There is no silicon channel, gate metal or fixed charge, and the layer was put at the interface by hand. The potentials have no explicit long-range electrostatics. PET-MAD's energies favour large dipoles more than r²SCAN's do, so it probably exaggerates differences between layers. The slab's free faces can set its gap. The melt's height is fixed by an assumed volume for each oxide, which the added thickness mostly repeats.", "note": "This is one small glass. Its step scatters from glass to glass by 0.6 to 1.2 V, depending on the layer, so only the mean of many is a prediction. A state's shares are as the DFT code divides it among the atoms, and another division would give other shares.", "zero_of_the_shifts": "The blank only adds HfO₂ to HfO₂, which should shift nothing, yet its vacuum step lies 0.26 ± 0.05 V from that of the stack with no layer, for an unknown cause. So the zero of these shifts is unsure by about that much, and those from the blank were mostly more negative than the measured ones.", "threshold_shift_of_all_cells_V": {"mean": -1.638, "standard_error": 0.102, "cells": 123, "mean_from_the_stack_with_no_layer": -1.373}, "r2SCAN": {"vacuum_step_hafnia_less_silica_eV": 0.001, "slab_gap_eV": 3.702, "highest_filled_state_shares": {"O": 0.95, "Si": 0.0, "Hf": 0.04, "Rb": 0.0, "Ge": 0.0}, "lowest_empty_state_shares": {"O": 0.6, "Si": 0.16, "Hf": 0.03, "Rb": 0.19, "Ge": 0.02}, "threshold_shift_V": -0.885, "largest_force_left_eV_per_angstrom": 0.09, "dopants": {"Ge": {"effective_coordination_number": 3.94, "oxygen_bond_angstrom": 1.764, "share_of_its_oxygens_on_Si": 0.12, "share_of_its_oxygens_on_Hf": 0.75}, "Rb": {"effective_coordination_number": 4.74, "oxygen_bond_angstrom": 2.852, "share_of_its_oxygens_on_Si": 0.35, "share_of_its_oxygens_on_Hf": 0.62}}, "Si_O_Si_bridges": 48, "oxygens_on_one_Si": 1, "O_O_bonds": 0}, "structure_from_the_learned_potentials": {"cell_angstrom": [10.5, 10.5, 29.0], "elements": "O Si O O O O Si O O O Si O O Si O O Si Si Si O O Si O O O Si Si O Si O O O Si O O Si Si O O Si O Si O Si O O O O Si Si O O Si O O Si O O Si O O O O O O O Si O O O Si O O O Hf O O O O O Hf O O Hf O O Hf O O O Hf O O O Hf O O O Hf O Hf O O O O O O O O O O O Hf O O Hf Hf Hf O O Hf O O Hf Hf Hf Hf Hf Hf Hf O O O Hf Hf Hf O O O O O O Hf O Rb O O Ge O Rb Rb O Rb O Ge Rb O O Rb", "tags": "010010001011001101110100101100110100100110001000000100100001011101101111112212221112112212212112212111222112122222112122222121222111111121111212111111111111111", "positions_angstrom": [[7.891, 5.193, 6.187], [9.329, 1.827, 10.248], [6.822, 0.282, 7.916], [1.609, 0.13, 7.867], [1.886, 1.525, 10.153], [0.536, 1.276, 5.746], [8.693, 3.921, 6.851], [8.406, 7.182, 7.888], [3.438, 9.156, 11.81], [0.491, 7.145, 7.78], [8.831, 4.707, 9.952], [7.807, 1.712, 9.742], [2.058, 3.404, 5.237], [9.74, 7.282, 8.827], [9.7, 6.106, 9.982], [7.079, 8.947, 9.793], [4.563, 2.6, 8.125], [2.364, 8.062, 11.215], [3.301, 5.156, 11.775], [7.326, 5.045, 10.446], [5.439, 8.671, 7.62], [9.932, 9.384, 11.025], [3.94, 5.146, 5.098], [1.858, 6.798, 5.507], [3.074, 5.302, 10.003], [4.308, 0.776, 5.797], [6.025, 5.972, 10.787], [0.894, 8.834, 11.518], [6.03, 9.64, 8.77], [7.02, 7.79, 5.714], [6.018, 9.798, 12.056], [3.986, 1.182, 11.767], [7.302, 1.797, 8.183], [9.79, 8.746, 9.547], [4.41, 7.724, 5.352], [0.564, 7.515, 6.184], [7.082, 8.71, 11.385], [9.622, 7.086, 5.556], [4.414, 2.258, 5.048], [3.159, 2.293, 10.848], [9.79, 0.543, 11.196], [1.221, 1.483, 8.669], [6.127, 2.892, 8.223], [3.434, 6.524, 5.834], [4.981, 5.158, 11.687], [3.928, 3.719, 7.171], [5.436, 10.142, 5.439], [4.317, 1.161, 7.388], [8.194, 6.815, 6.308], [3.628, 3.622, 5.582], [8.135, 2.38, 6.899], [2.498, 6.664, 12.0], [0.884, 2.815, 6.166], [3.536, 6.479, 7.444], [10.136, 1.542, 8.892], [1.424, 10.497, 6.245], [8.848, 4.271, 8.412], [2.868, 0.084, 5.509], [5.616, 8.594, 6.003], [9.47, 3.392, 10.77], [0.703, 9.109, 5.926], [6.625, 7.205, 11.714], [2.712, 3.549, 11.717], [4.854, 10.208, 9.746], [10.112, 3.799, 6.078], [4.095, 2.68, 9.63], [3.621, 6.508, 9.083], [1.507, 2.741, 7.682], [5.237, 6.617, 9.512], [8.623, 8.914, 11.938], [4.568, 10.21, 11.341], [2.786, 7.844, 9.65], [1.222, 6.23, 14.863], [1.807, 3.171, 14.912], [10.118, 0.673, 22.422], [8.37, 10.057, 22.136], [1.083, 1.772, 17.801], [6.618, 9.735, 23.947], [8.369, 7.333, 21.944], [8.366, 2.084, 21.936], [9.852, 4.838, 18.494], [3.114, 5.233, 16.387], [6.914, 8.699, 19.788], [4.867, 8.587, 23.525], [10.075, 6.091, 20.33], [1.986, 7.91, 17.934], [1.367, 8.589, 23.528], [1.367, 4.81, 22.138], [10.149, 4.4, 16.573], [4.867, 10.058, 22.133], [8.367, 3.334, 23.522], [4.942, 4.001, 18.192], [8.368, 4.808, 22.136], [6.558, 3.425, 20.051], [8.523, 7.542, 19.904], [3.119, 2.042, 23.892], [3.122, 7.293, 23.9], [6.62, 6.167, 20.283], [6.618, 5.922, 22.427], [3.071, 1.052, 20.271], [4.764, 2.389, 19.723], [10.117, 0.926, 20.318], [4.865, 4.81, 22.137], [6.614, 7.294, 23.895], [6.617, 2.042, 23.89], [1.461, 9.134, 15.324], [8.069, 0.823, 18.242], [4.864, 7.334, 21.94], [10.184, 8.524, 19.56], [4.865, 2.084, 21.936], [10.114, 2.041, 23.895], [1.367, 10.059, 22.135], [3.117, 0.673, 22.421], [1.364, 7.336, 21.946], [8.406, 6.304, 18.318], [8.311, 2.134, 19.727], [8.369, 8.586, 23.526], [2.28, 7.6, 15.973], [3.116, 9.735, 23.948], [1.364, 2.086, 21.938], [4.866, 3.334, 23.522], [10.119, 9.733, 23.951], [10.115, 7.291, 23.904], [6.353, 10.308, 18.555], [10.117, 5.924, 22.43], [1.293, 2.031, 19.809], [1.366, 3.337, 23.524], [6.619, 0.671, 22.42], [3.116, 5.925, 22.429], [0.34, 2.625, 16.165], [9.769, 1.426, 15.212], [2.892, 3.509, 19.532], [6.541, 0.894, 20.33], [6.666, 4.934, 18.619], [5.057, 7.724, 19.931], [3.284, 5.161, 18.42], [6.617, 4.483, 23.95], [5.16, 1.348, 18.095], [4.541, 9.324, 19.071], [10.148, 3.354, 19.767], [1.268, 5.543, 18.554], [10.117, 4.482, 23.952], [1.24, 7.259, 19.698], [3.115, 4.483, 23.952], [1.412, 0.582, 13.425], [6.556, 8.898, 16.92], [4.973, 6.632, 18.212], [5.646, 7.4, 16.649], [3.444, 4.995, 13.534], [3.094, 0.033, 17.185], [10.093, 9.856, 17.262], [8.154, 3.656, 18.201], [7.555, 0.066, 14.668], [6.54, 5.95, 16.325], [2.295, 4.854, 14.822], [8.98, 6.415, 15.072], [3.222, 6.462, 20.162], [4.256, 7.901, 15.718], [5.383, 3.759, 15.236]]}, "structure_after_r2SCAN": {"cell_angstrom": [10.5, 10.5, 29.0], "elements": "O Si O O O O Si O O O Si O O Si O O Si Si Si O O Si O O O Si Si O Si O O O Si O O Si Si O O Si O Si O Si O O O O Si Si O O Si O O Si O O Si O O O O O O O Si O O O Si O O O Hf O O O O O Hf O O Hf O O Hf O O O Hf O O O Hf O O O Hf O Hf O O O O O O O O O O O Hf O O Hf Hf Hf O O Hf O O Hf Hf Hf Hf Hf Hf Hf O O O Hf Hf Hf O O O O O O Hf O Rb O O Ge O Rb Rb O Rb O Ge Rb O O Rb", "tags": "010010001011001101110100101100110100100110001000000100100001011101101111112212221112112212212112212111222112122222112122222121222111111121111212111111111111111", "positions_angstrom": [[7.891, 5.193, 6.187], [9.319, 1.839, 10.237], [6.822, 0.282, 7.916], [1.609, 0.13, 7.867], [1.887, 1.521, 10.148], [0.536, 1.276, 5.746], [8.693, 3.921, 6.851], [8.406, 7.182, 7.888], [3.476, 9.117, 11.78], [0.491, 7.145, 7.78], [8.811, 4.713, 9.954], [7.799, 1.73, 9.737], [2.058, 3.404, 5.237], [9.74, 7.282, 8.827], [9.687, 6.107, 9.978], [7.074, 8.935, 9.782], [4.563, 2.6, 8.125], [2.35, 8.099, 11.164], [3.238, 5.182, 11.749], [7.307, 5.04, 10.469], [5.439, 8.671, 7.62], [9.932, 9.389, 11.01], [3.94, 5.146, 5.098], [1.858, 6.798, 5.507], [3.067, 5.291, 9.964], [4.308, 0.776, 5.797], [5.998, 5.973, 10.808], [0.914, 8.9, 11.458], [6.03, 9.64, 8.77], [7.02, 7.79, 5.714], [6.031, 9.817, 12.037], [3.984, 1.17, 11.764], [7.302, 1.797, 8.183], [9.781, 8.749, 9.528], [4.41, 7.724, 5.352], [0.564, 7.515, 6.184], [7.083, 8.716, 11.378], [9.622, 7.086, 5.556], [4.414, 2.258, 5.048], [3.166, 2.281, 10.843], [9.755, 0.544, 11.162], [1.221, 1.483, 8.669], [6.127, 2.892, 8.223], [3.434, 6.524, 5.834], [4.93, 5.189, 11.71], [3.928, 3.719, 7.171], [5.436, 10.142, 5.439], [4.317, 1.161, 7.388], [8.194, 6.815, 6.308], [3.628, 3.622, 5.582], [8.135, 2.38, 6.899], [2.397, 6.673, 11.881], [0.884, 2.815, 6.166], [3.536, 6.479, 7.444], [10.134, 1.561, 8.881], [1.424, 10.497, 6.245], [8.848, 4.271, 8.412], [2.868, 0.084, 5.509], [5.616, 8.594, 6.003], [9.457, 3.4, 10.769], [0.703, 9.109, 5.926], [6.612, 7.213, 11.717], [2.708, 3.546, 11.684], [4.854, 10.215, 9.736], [10.112, 3.799, 6.078], [4.104, 2.663, 9.628], [3.619, 6.517, 9.078], [1.507, 2.741, 7.682], [5.234, 6.604, 9.512], [8.628, 8.887, 11.905], [4.569, 10.202, 11.334], [2.796, 7.866, 9.601], [0.85, 6.655, 14.422], [1.274, 3.646, 14.737], [9.496, 1.344, 22.15], [7.748, 10.728, 21.863], [0.459, 2.316, 17.534], [5.996, 10.406, 23.675], [7.747, 8.004, 21.671], [7.743, 2.754, 21.664], [9.233, 5.468, 18.197], [2.57, 5.773, 16.182], [6.305, 9.336, 19.499], [4.245, 9.258, 23.252], [9.461, 6.733, 20.049], [1.389, 8.454, 17.62], [0.744, 9.26, 23.256], [0.744, 5.482, 21.866], [9.567, 4.999, 16.285], [4.245, 10.729, 21.86], [7.744, 4.005, 23.25], [4.333, 4.623, 18.019], [7.746, 5.479, 21.863], [5.981, 4.053, 19.799], [7.915, 8.181, 19.631], [2.496, 2.713, 23.619], [2.5, 7.964, 23.628], [6.013, 6.82, 20.029], [5.995, 6.593, 22.154], [2.46, 1.683, 19.996], [4.158, 2.996, 19.453], [9.483, 1.569, 20.04], [4.243, 5.481, 21.864], [5.992, 7.965, 23.623], [5.994, 2.713, 23.617], [0.865, 9.577, 14.982], [7.45, 1.431, 17.929], [4.241, 8.006, 21.668], [9.576, 9.148, 19.242], [4.243, 2.755, 21.663], [9.492, 2.712, 23.622], [0.744, 10.73, 21.863], [2.495, 1.344, 22.148], [0.742, 8.008, 21.673], [7.781, 6.922, 18.065], [7.715, 2.747, 19.434], [7.746, 9.258, 23.254], [1.718, 8.076, 15.668], [2.494, 10.406, 23.676], [0.742, 2.757, 21.666], [4.244, 4.005, 23.249], [9.497, 10.404, 23.679], [9.492, 7.962, 23.632], [5.732, 10.927, 18.276], [9.494, 6.595, 22.157], [0.677, 2.652, 19.536], [0.743, 4.008, 23.252], [5.997, 1.342, 22.148], [2.494, 6.596, 22.156], [-0.267, 3.201, 15.919], [9.209, 2.018, 14.885], [2.255, 4.124, 19.278], [5.902, 1.535, 20.031], [6.068, 5.556, 18.405], [4.45, 8.356, 19.655], [2.665, 5.776, 18.208], [5.994, 5.154, 23.677], [4.535, 1.973, 17.783], [3.922, 9.949, 18.798], [9.546, 3.986, 19.459], [0.652, 6.146, 18.29], [9.494, 5.153, 23.679], [0.619, 7.882, 19.418], [2.493, 5.154, 23.679], [1.063, 1.138, 13.328], [5.923, 9.497, 16.649], [4.401, 7.245, 17.94], [5.073, 7.965, 16.357], [3.226, 5.098, 13.48], [2.454, 0.573, 16.92], [9.476, 10.382, 16.901], [7.541, 4.268, 17.912], [6.912, 0.768, 14.609], [5.975, 6.526, 16.026], [1.906, 5.279, 14.604], [8.454, 6.78, 14.542], [2.607, 7.107, 19.894], [3.671, 8.443, 15.422], [4.999, 4.055, 15.368]]}, "run_times": ["melt and quench of 2 cells with the learned potential PET-MAD, 64 runs (159 atoms): 2,054 to 6,371 s each on 4 vCPUs (AMD EPYC, Intel Xeon).", "r²SCAN relaxation, 125 runs (159 atoms): 105 to 773 s each on 16 vCPUs (AMD EPYC, Intel Xeon).", "HSE06 single point, 4 runs (159 atoms): 440 to 1,208 s each on 16 vCPUs (AMD EPYC, Intel Xeon)."]}